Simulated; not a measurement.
{"material": "amorphous Ta₅₀Nb₃₅La₁₅ oxide", "nominal_atomic_percent": {"La": 4.48, "Nb": 10.45, "O": 70.15, "Ta": 14.93}, "how_its_cells_were_made": "The learned potential PET-MAD-S 1.6 cooled 6 melts of about 100 atoms (starting temperature 3900 to 4500 K) at 86 to 99 K/ps, with its pressure corrected to DFT's, to 45% of their starting temperature, and then to 300 K in a few ps. VASP, in r²SCAN+rVV10 without spin, then relaxed each glass's atoms and volume at 0 K. Springs kept the hot anions from pairing. So fast a quench leaves more disorder than a real glass has, and the composition may really crystallise or unmix.", "cell": "Number 6 of 6. One cell's values scatter about the glass's.", "atoms_in_the_cell": {"La": 4, "Nb": 11, "O": 71, "Ta": 15}, "structure": {"method": "A learned potential's quench, last relaxed in r²SCAN+rVV10 by our DFT code.", "cubic_cell_side_angstrom": 11.125, "positions_angstrom": {"La": [[7.69, 7.51, 8.15], [5.46, 5.43, 5.76], [4.98, 7.51, 2.65], [9.4, 2.04, 10.76]], "Nb": [[9.95, 9.55, 2.43], [5.91, 1.89, 0.05], [4.42, 9.73, 5.79], [3.32, 9.38, 0.07], [8.58, 2.67, 4.88], [9.58, 9.77, 5.59], [3.79, 7.56, 8.06], [6.65, 10.87, 3.83], [3.49, 3.68, 1.74], [11.02, 3.75, 2.5], [8.58, 6.35, 4.3]], "O": [[5.51, 0.2, 5.27], [3.13, 4.22, 10.91], [6.99, 5.83, 0.49], [8.14, 9.23, 6.51], [1.33, 3.72, 5.04], [10.22, 2.55, 3.69], [1.77, 8.09, 0.26], [2.96, 10.03, 4.77], [5.48, 7.73, 8.71], [7.32, 0.61, 10.72], [0.3, 5.5, 3.06], [7.19, 2.91, 1.35], [8.91, 10.61, 1.3], [8.72, 3.23, 8.85], [2.69, 0.02, 10.99], [7.82, 8.69, 10.44], [10.21, 3.1, 6.38], [0.41, 1.45, 0.1], [0.49, 10.13, 1.72], [6.57, 6.02, 3.59], [6.37, 3.26, 10.09], [7.35, 1.61, 4.08], [3.69, 6.3, 4.31], [5.63, 9.21, 4.14], [11.03, 10.16, 4.08], [1.58, 8.12, 3.5], [6.37, 1.68, 7.73], [7.44, 3.49, 6.21], [9.9, 5.35, 5.21], [7.57, 6.66, 5.81], [8.45, 10.27, 3.9], [8.66, 6.04, 2.23], [0.82, 5.73, 10.65], [9.26, 0.85, 5.74], [5.26, 9.79, 0.09], [7.21, 8.45, 1.75], [4.83, 1.14, 9.83], [3.31, 8.88, 9.44], [4.37, 2.14, 1.2], [9.19, 6.48, 10.17], [2.07, 0.93, 3.5], [3.38, 6.16, 9.58], [1.24, 6.21, 5.68], [6.77, 5.35, 7.99], [5.15, 4.68, 1.97], [3.23, 9.61, 2.11], [1.6, 3.2, 1.97], [6.27, 0.05, 2.04], [1.25, 1.24, 6.09], [3.72, 2.12, 6.22], [8.14, 4.14, 3.68], [3.64, 3.28, 3.66], [10.31, 5.68, 7.83], [4.74, 3.57, 8.14], [10.48, 8.45, 8.94], [3.67, 5.7, 7.31], [9.37, 8.03, 4.03], [10.97, 1.66, 8.77], [1.43, 7.28, 8.39], [2.66, 8.86, 6.96], [2.67, 5.7, 2.02], [9.97, 8.02, 1.32], [10.54, 10.54, 7.2], [9.95, 3.79, 1.05], [1.48, 4.32, 7.88], [4.89, 7.94, 6.3], [4.37, 10.77, 7.45], [4.16, 7.44, 0.54], [10.94, 8.46, 6.17], [2.71, 2.24, 8.95], [1.32, 10.57, 8.78]], "Ta": [[8.37, 7.19, 0.64], [2.56, 6.39, 0.22], [7.06, 9.99, 0.49], [7.07, 3.52, 8.19], [2.5, 2.26, 4.82], [1.52, 1.0, 9.84], [0.82, 9.03, 7.69], [1.85, 6.38, 3.9], [3.15, 4.37, 8.79], [4.55, 1.45, 7.94], [0.2, 4.79, 6.4], [10.95, 6.62, 9.32], [10.77, 1.33, 6.94], [7.07, 4.68, 2.04], [1.77, 10.18, 3.19]]}}, "density": {"method": "The volume that VASP's r²SCAN+rVV10 gave after the learned potential's quench.", "known_error": "It was 4% from the measured density (root mean square) in 45 oxide glasses and dense films.", "g_per_cm3": 6.55}, "thermal_conductivity": {"method": "Calculated by the harmonic theory of Allen and Feldman, in r²SCAN+rVV10 without spin, by our plane-wave PAW DFT code. That relaxed the cell's atoms again at its volume, to 0.003 eV/Å, and found its force constants by perturbation theory, at 500 eV and Γ. They were interpolated to 4×4×4 wavevectors, with the long-ranged forces of the Born charges. A mode's diffusivity sums its couplings to the others by the heat flux, and we gave that sum's delta function a Gaussian's standard deviation of 1.1 meV, which is four spacings of the lower half of the modes. The modes have Bose–Einstein statistics, and the structure is frozen at every temperature. Anharmonicity, the long free paths of sound waves, any electrons' heat and a film's interfaces are left out.", "known_error": "It usually reads low, and it failed its check on films. For about 55 bulk oxide glasses at room temperature, it gave a median 0.8 of the measured value, and 0.65 to 1.1 for eight in ten. About a quarter of those were measured as diffusivities, which we multiplied by our own heat capacities. For 19 oxide and nitride films the median was 0.8 too, but that range was 0.5 to 1.6, and it predicted the changes between one laboratory's films no better than assuming none. In–Zn and In–Ga–Zn oxides read 0.45 to 0.75, and no oxide of Hf or Zr could be checked. Other temperatures are nearly unchecked, and the cold values can be much lower still, as Si₃N₄'s was at 100 K.", "cautions": ["Some of these results are doubtful; see the notes after them."], "at_300_k_w_per_m_k": 0.713, "along_x_y_and_z_at_300_k_w_per_m_k": [0.734, 0.682, 0.723], "by_temperature_w_per_m_k": {"100 K": 0.375, "150 K": 0.503, "200 K": 0.596, "250 K": 0.663, "300 K": 0.713, "400 K": 0.777, "500 K": 0.814, "600 K": 0.836}, "notes_on_the_results": {"cautions": ["In this cell, some interpolated modes away from Γ are imaginary, and are left out."]}}, "dielectric_response": {"method": "Perturbation theory in r²SCAN+rVV10 by our DFT code, on a shifted 2×2×2 mesh, with the ions' part from the harmonic modes at Γ. One soft mode can dominate that part in a cell.", "known_error": "These weren't themselves checked against measurements. In 356 oxide cells both constants were a median 2% above those of a method in VASP, whose static constant erred by about 25% against measured oxides. That one was 1.6 to 1.8 times too high for five of nine films with much La or Zr, and only 0.4 to 0.6 of the four highest measured constants, those of Nb₂O₅, SrTa₂O₆, LaLuO₃ and a bismuth borate.", "electronic_dielectric_constant": 4.6, "static_dielectric_constant": 24.9, "mean_born_charges_e": {"La": 4.63, "Nb": 6.21, "O": -2.53, "Ta": 6.19}}, "run_times": ["r²SCAN+rVV10 relaxation, perturbation theory with a field and Allen–Feldman sums in our DFT code (101 atoms): 421 s on 16 vCPUs (AMD EPYC)."]}